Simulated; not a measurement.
{"formula": "SrSc2S4", "space_group": "Pnma", "property": "point defect", "of": {"defect": "Mn on Sc's site", "site": ["Sc", "4c", 0.0811, 0.25, 0.9014]}, "method": {"name": "HSE06 supercell at one k-point, with the atoms held where r²SCAN left them after a search in PBEsol, and corrected for its size", "program": "VASP 6.6.1, with our DFT code for the band gap and the permittivities, and pydefect 0.10.1 for the correction", "known_error": "Twelve levels of V to Ni in five semiconductors, none an oxide or halide, lay 0.2 eV too near the valence band on average and up to 0.75."}, "notes": ["Only the nearest neighbours are listed, so longer bonds may be left out.", "The remaining notes are on the crystal's structure and ground state.", "The gap in r²SCAN is typically 20 to 30% too narrow, by our tests."], "caution": "Some of these results are doubtful; see the notes after them.", "values": {"host_band_gap_eV": 2.33, "stable_charges": [1, 0, -1], "transition_levels": [{"charges": "+1/0", "above_valence_band_eV": 0.4, "below_conduction_band_eV": 1.93}, {"charges": "0/-1", "above_valence_band_eV": 0.73, "below_conduction_band_eV": 1.6}]}, "structure": {"cell": {"a": 11.692, "b": 3.793, "c": 13.707}, "sites": [["Sr", "4c", 0.2392, 0.25, 0.1661], ["Sc", "4c", 0.0598, 0.25, 0.3903], ["Sc", "4c", 0.0811, 0.25, 0.9014], ["S", "4c", 0.0863, 0.25, 0.5747], ["S", "4c", 0.2964, 0.25, 0.8398], ["S", "4c", 0.3777, 0.25, 0.5269], ["S", "4c", 0.4721, 0.25, 0.2844]], "relaxed_in": "r²SCAN", "starting_structure": "a measured one from the Crystallography Open Database"}, "ground_state": {"method": "r²SCAN", "program": "our DFT code", "energy_above_hull_meV_per_atom": 0, "magnetic_order": "none"}, "notes_on_the_results": {"notes": ["Charges from +4 to −4 were calculated, in a supercell of 84 atoms whose images lie 11.4 Å apart. There, at one mean-value k-point, away from Γ, VASP relaxed 54 defect structures with PBEsol, and then, with r²SCAN, the best at each charge that the defect held. A relaxation stops, often at its first step in the second functional, once it is predicted to gain under 4 meV more in the first or 8 meV in the second, and that gain is counted. One that runs out of steps may have up to 50 meV left. The size correction (after Kumagai and Oba) uses a static permittivity of 15.1 to 18.8 by axis. Of two sites it is on the one that is lowest at a charge of +4, by 0.15 eV in PBEsol. Its other charges were started only there, and on another site its levels may differ.", "VASP then ran HSE06 on six of the defect's structures and on the perfect cell, with the atoms held. Those are the states that were stable in r²SCAN or might become so, with any other spin that lay lowest in PBEsol but that neither of the two could hold, and the hybrid hasn't tested any other charge. The valence-band top is the perfect cell's highest level, moved by r²SCAN's step from its k-point to the true top, and the gap of 2.3 eV is HSE06's by our DFT code.", "As the Fermi level rises through the gap, the defect's charge goes from +1 to 0, then −1. (+1/0) lies 0.40 eV above the valence-band top and 1.93 eV below the conduction-band bottom. (0/−1) lies 0.73 eV above the valence-band top and 1.60 eV below the conduction-band bottom.", "Counting from the valence-band top, the study from r²SCAN's energies, in the same gap, has (+1/0) at 0.75 eV; (0/−1) at 1.06 eV.", "At a charge of +1, with three unpaired electrons and 86% of the atoms' spin on one Mn, it has 6 S at 2.38 to 2.55 Å, where Sc had 6 S at 2.56 to 2.65 Å. At a charge of 0, with four unpaired electrons and 92% of the atoms' spin on one Mn, it has 6 S at 2.41 to 2.73 Å, where Sc had 6 S at 2.56 to 2.65 Å. At a charge of −1, with five unpaired electrons and 97% of the atoms' spin on one Mn, it has 6 S at 2.56 to 2.69 Å, where Sc had 6 S at 2.56 to 2.65 Å.", "In HSE06 some of the charge is in a band at a charge of +4, +2 and −2, so those are left out.", "At a charge of −3 at least one starting structure didn't settle, or rearranged the whole cell, and is left out. Where Mn has a partly filled d or f shell, its levels are less sure, since its structures and spins come from semilocal functionals, and a hybrid too can misplace such a shell."]}, "run_times": {"this_property": ["Our DFT code, r²SCAN single point (28 atoms, 20 k-points): 49 s on 4 vCPUs (Intel Xeon Platinum 8259CL).", "Our DFT code, HSE06 single point with band energies (28 atoms, 24 k-points, bands at 2 k-points): 4.1 min on 32 vCPUs (AMD EPYC).", "Our DFT code, r²SCAN single point with band energies (28 atoms, 48 k-points, bands at 4 k-points): 11 s on 16 vCPUs (AMD EPYC).", "Our DFT code, r²SCAN DFPT Γ-point phonons, permittivity and Born charges with their ground state (28 atoms, 24 k-points, further k-points of its own for the field's response): 2.6 min on 16 vCPUs (AMD EPYC).", "pydefect, finite-size charge corrections, 59 runs: 2 to 3 s each on 4 vCPUs, summing to 2.2 min.", "Its runs, timed or not, include those on the perfect crystal, and the semilocal search for the defect's structures."]}}